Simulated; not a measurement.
{"formula": "VMoF6", "space_group": "Fm-3m", "property": "refractive index and optical absorption", "method": {"name": "r²SCAN+U by independent particles, moved to HSE06's gap, without excitons, local fields, phonons or spin–orbit coupling", "program": "dft", "known_error": "We have no test on magnets, and in our tests on 54 other crystals with direct gaps over 1.2 eV, it missed the refractive index measured below the gap by 3% on average."}, "notes": ["In a magnet one shift for all transitions is crude, and those within an ion's own shell, which colour many such crystals, are missing. Its magnetic order, with its orbitals, has less symmetry than the given structure, and so adds to any difference between polarisations. Domains, or warmth, would average that part out.", "HSE06 can hold up moments and open a false gap in a compound that is really a metal, as many with one d electron or a mixed valence are.", "The onsets share the error of HSE06's gap. In our tests on 44 magnetic insulators of 3d metals, HSE06 missed the measured gap, mostly an edge of absorption, by 0.7 eV on average, and was usually too wide.", "The remaining notes are on the crystal's structure and ground state.", "The gap in r²SCAN+U may be too narrow, but a U on Mo or W can also open a gap in a crystal that is really a metal.", "r²SCAN+U can choose the wrong magnetic order, or give one to a crystal that really has none."], "caution": "Some of these results are doubtful; see the notes after them.", "structure": {"cell": {"a": 7.98}, "sites": [["V", "4a", 0, 0, 0], ["Mo", "4b", 0.5, 0.5, 0.5], ["F", "24e", 0.2424, 0, 0]], "relaxed_in": "r²SCAN+U (U = 1 eV on V and 2.7 eV on Mo)", "starting_structure": "a calculated one, made by putting other elements into a structure from the Materials Project or the Crystallography Open Database and relaxing it with the learned potential PET-OMat"}, "values": {"refractive_index_at_long_wavelengths": 1.5, "electronic_permittivity": 2.24, "refractive_index_at_589_nm": 1.51, "abbe_number": null, "onset_of_direct_absorption_at_1_per_μm_eV": 3.69, "onset_above_band_gap_eV": 1.38, "onset_of_direct_absorption_at_10_per_μm_eV": 5.24, "direct_absorption_at_589_nm_per_μm": 0, "efficiency_of_an_ideal_solar_cell_0.5_μm_thick_by_direct_absorption_percent": 0.3}, "ground_state": {"method": "r²SCAN+U", "program": "dft", "energy_above_hull_meV_per_atom": 27, "magnetic_order": "ferrimagnetic"}, "notes_on_the_results": {"notes": ["Those differ slightly, which adds to the error of any difference between the runs, and can by itself fail a check.", "Every transition is moved up by 1.78 eV, which makes the least direct gap 3.65 eV, as in HSE06. The band gap in HSE06 is 2.32 eV, and without a phonon or the flip of a spin nothing is absorbed between the two.", "The transition across r²SCAN+U's least direct gap, at X, is forbidden or nearly so: its Kane energy 2|p|²/m is under 0.01 eV. No transition at that point up to 3.0 eV higher has a mean Kane energy of 1 eV.", "The polarisations' onsets lie close together: their spread, from where one reaches 1 per μm to where all do, is 0.03 eV.", "Up to 11 eV, the mean ε₂, smoothed by 0.1 eV, has peaks of 1.1 at 5.3 eV, 2.4 at 6.7 eV and 0.85 at 7.6 eV.", "The mean index rises by 0.0119 from 656 to 486 nm, for an Abbe number of 43.2, which doesn't count, since with the flip of a spin the crystal could absorb some of that light across its band gap.", "Sunlight (AM1.5G) offers 8.7 mA/cm² above the band gap of 2.32 eV, of which a film 500 nm thick on a mirror, with no reflection at its front, absorbs 0.1 by direct transitions. With only the radiative loss of a perfect absorber with that gap, a film's efficiency would be 0.3%.", "The order of its spins splits polarisations that the given structure makes alike, so the spread of the onsets is unsure, and the birefringence may owe something to that order.", "The remaining notes are on the crystal's structure and ground state.", "The crystal lies 27 meV per atom above another structure of this formula, one built by analogy with a form of CrMoF₆, in space group R-3."]}, "run_times": {"this_property": ["HSE06 single point (8 atoms, 4×4×4 k-mesh, spin-polarised): 22 s on 16 vCPUs (AMD EPYC 9R45).", "PBEsol+U single point (8 atoms, 3×3×3 k-mesh, spin-polarised): 8 s on 4 vCPUs (Intel Xeon).", "PBEsol+U search for the lowest filling of the orbitals (8 atoms, 3×3×3 k-mesh, spin-polarised, light settings): 31 s on 4 vCPUs (Intel Xeon 6975P-C).", "PBEsol+U single point, 5 runs (8 atoms, 3×3×3 k-mesh, spin-polarised): 4 to 19 s each on 4 vCPUs, summing to 53 s.", "HSE06 single point (8 atoms, 4×4×4 k-mesh, spin-polarised): 17 s on 16 vCPUs (AMD EPYC).", "r²SCAN+U single point with independent-particle optics (8 atoms, 7×7×7 k-mesh, 72 bands, k·p interpolation between the k-points, spin-polarised): 77 s on 4 vCPUs (Intel Xeon).", "r²SCAN+U single point with independent-particle optics (8 atoms, 7×7×7 k-mesh, 1 k-point for the optics, 23 empty bands, spin-polarised): 38 s on 4 vCPUs (Intel Xeon).", "Together these used 24 vCPU-minutes."]}}